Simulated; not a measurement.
{"property": "binding energies and charge levels of a defect pair", "host": "monoclinic HfO₂", "formula": "HfO2", "space_group": "P2_1/c", "defect": "Si on a site of Hf next to Ti on a site of Hf", "symbol": "Si_Hf–Ti_Hf", "method": "The defects' values and the gaps are calculated by DFT, and not measured. The main ones are the hybrid HSE06's, with PBE0's and r²SCAN's beside them where those were obtained. The program is the DFT code, a plane-wave PAW code, at 420 eV, with one mean-value k-point in each supercell. In every functional the cell is held at r²SCAN's lattice, and the host's sites and the distances between them are r²SCAN's. At each charge r²SCAN relaxed many starts in the small cell (sites, bonds made or broken, spins and random moves), and the best of those in the main cell. HSE06 then relaxed the best few at the charges that might be stable, with further starts where a carrier might settle on one atom. PBE0, whose gap is wider, relaxed HSE06's lowest states again. Charged cells have Kumagai and Oba's correction (Phys. Rev. B 89, 195205), by our own code, with the static permittivity. Band edges are the perfect crystal's in the same functional, a hybrid's from a coarse mesh plus r²SCAN's change to a fine one, and they aren't shifted to the measured gap. As a check of the size, r²SCAN's lowest structures were relaxed again in the large cell. There is no spin–orbit coupling, dispersion term or vibrational energy. Each run's spin is collinear and fixed. Open shells with no net spin were tried only on dangling bonds in a covalent crystal, or where some moments had turned over by themselves. Holes on separate anions were mostly tried only with parallel spins, so their net spin is undecided.", "known_error": "Against 60 measured levels of pairs, most of them in Si and none a deep one in an oxide, this method's HSE06 missed by 0.09 eV on average and by at most 0.42, so close levels or spins may be in the wrong order, and 14 of the 60 came out metastable or at or beyond a band's edge. Against 18 measured binding energies HSE06 missed by 0.21 eV on average and by at most 0.74, nearly always binding too strongly. Other functionals' values weren't checked against measurements. Levels in wide-gap oxides and nitrides are probably less sure, since they move with the share of exact exchange. The large cell moved about 95% of r²SCAN's levels and bindings by 0.09 eV or less, though it tends to move a layered host's further. Searching 61 defects again, with three times the random moves, found a lower state in HSE06 for 5 of them, by 0.2 to 0.5 eV, and at 7 of 183 stable charges.", "definitions": "The two parts are nearest neighbours of their kinds of site, and an interstitial lies beside its partner or on an atom beside it. A binding energy is the separate parts' energy less the pair's, so it's positive where they attract. At a fixed charge the parts share it in the cheapest way that their counted states allow, which may leave a hole (h⁺) or an electron (e⁻) to the crystal. At a given Fermi level each has its own stable charge, and electrons come and go at that level. A neutral defect is the lowest of its neutral state and its charged ones with their carriers given to the crystal, at the band's edge or self-trapped. Each charge has the lowest sites, shape and spin that were found for it, so a level may join states on unlike sites. Levels are thermodynamic. Stable charges, structures and unlabelled values are HSE06's. A level at or just beyond an edge is of a localised state, and may lie inside the real gap, above all where HSE06's is too narrow. Another functional's values are for the same charges, from its own valence band, and may lie outside its own gap. They're left out where no such state was obtained in it, or its lowest isn't counted. A state isn't counted if a carrier has over 30% of its weight spread on the far half of the atoms, so shallow, hydrogen-like levels are missing, and such a donor or acceptor shows as charged across the gap. Nor is one in which the host breaks down at an extreme charge, by joining its anions with more holes than the parts bring or by further atoms leaving their sites, though most that have a milder charge's shape do count, as do most pairs with v_O at +2. Such states weren't searched in full. A state's energy is its cell's less the perfect cell's, with its electrons exchanged at the valence band's top and no reservoir for its atoms. Its nearest atoms are in Å from its middle. An atom's moment is the spin in its share of the cell, which can be a neighbour's dangling bond's. A small v is a vacancy.", "notes_with_values_in_HSE06_unless_they_name_another_method": ["Some of these results are doubtful; see the notes after them."], "band_gap_eV": {"HSE06": 5.69, "PBE0": 6.45, "r2SCAN": 4.59}, "binding_energies": {"at_fixed_charge": [{"reaction": "Si_Hf(+1) + Ti_Hf(+1) → Si_Hf–Ti_Hf(+2)", "doubt": "Undecided, since in HSE06 it would move by +1.4 eV with the rearranged states that aren't counted.", "binding_eV": {"HSE06": 0.42, "PBE0": 0.42}}, {"reaction": "Si_Hf(+1) + Ti_Hf(0) → Si_Hf–Ti_Hf(+1)", "binding_eV": {"HSE06": 0.41, "PBE0": 0.41, "r2SCAN": 0.36, "r2SCAN_in_the_large_cell": 0.36}}, {"reaction": "Si_Hf(0) + Ti_Hf(0) → Si_Hf–Ti_Hf(0)", "binding_eV": {"HSE06": 0.3, "PBE0": 0.3, "r2SCAN": 0.27, "r2SCAN_in_the_large_cell": 0.26}}, {"reaction": "Si_Hf(0) + Ti_Hf(-1) → Si_Hf–Ti_Hf(-1)", "binding_eV": {"HSE06": 0.36, "PBE0": 0.35, "r2SCAN": 0.31, "r2SCAN_in_the_large_cell": 0.28}}, {"reaction": "Si_Hf(-1) + Ti_Hf(-1) → Si_Hf–Ti_Hf(-2)", "binding_eV": {"HSE06": 0.18, "PBE0": 0.18, "r2SCAN": 0.17, "r2SCAN_in_the_large_cell": 0.15}}, {"reaction": "Si_Hf(-2) + Ti_Hf(-1) → Si_Hf–Ti_Hf(-3)", "binding_eV": {"HSE06": -0.09, "PBE0": -0.09, "r2SCAN": 0.06, "r2SCAN_in_the_large_cell": 0.03}}, {"reaction": "Si_Hf(-2) + Ti_Hf(-2) → Si_Hf–Ti_Hf(-4)", "binding_eV": {"HSE06": -0.36, "PBE0": -0.36, "r2SCAN": -0.32, "r2SCAN_in_the_large_cell": -0.38}}], "by_fermi_level_in_HSE06": [{"fermi_level": "the host's own trapped hole's", "reaction": "Si_Hf(+1) + Ti_Hf(+1) → Si_Hf–Ti_Hf(+2)", "doubt": "Undecided, since in HSE06 it would move by +1.4 eV with the rearranged states that aren't counted.", "binding_eV": {"HSE06": 0.42}}, {"fermi_level": "mid-gap", "reaction": "Si_Hf(0) + Ti_Hf(0) → Si_Hf–Ti_Hf(0)", "binding_eV": {"HSE06": 0.3}}, {"fermi_level": "the conduction band's bottom", "reaction": "Si_Hf(-2) + Ti_Hf(-2) → Si_Hf–Ti_Hf(-4)", "binding_eV": {"HSE06": -0.36}}], "between_neutral_defects_in_HSE06": {"binding_eV": {"HSE06": 0.3}, "with_their_carriers_in_the_crystal": []}}, "stable_charges_in_HSE06": [2, 1, 0, -1, -2, -3, -4], "charge_transition_levels": [{"transition": "(+2/+1)", "above_valence_band_eV": {"HSE06": 0.31, "PBE0": 0.7, "r2SCAN": -0.27, "r2SCAN_in_the_large_cell": -0.26}, "below_conduction_band_in_HSE06_eV": 5.38}, {"transition": "(+1/0)", "above_valence_band_eV": {"HSE06": 0.81, "PBE0": 1.19, "r2SCAN": 0.2, "r2SCAN_in_the_large_cell": 0.19}, "below_conduction_band_in_HSE06_eV": 4.87}, {"transition": "(0/-1)", "above_valence_band_eV": {"HSE06": 3.67, "PBE0": 4.06, "r2SCAN": 3.3, "r2SCAN_in_the_large_cell": 3.31}, "below_conduction_band_in_HSE06_eV": 2.01}, {"transition": "(-1/-2)", "above_valence_band_eV": {"HSE06": 4.89, "PBE0": 5.27, "r2SCAN": 4.02, "r2SCAN_in_the_large_cell": 4.06}, "below_conduction_band_in_HSE06_eV": 0.8}, {"transition": "(-2/-3)", "above_valence_band_eV": {"HSE06": 5.26, "PBE0": 5.66, "r2SCAN": 4.44, "r2SCAN_in_the_large_cell": 4.45}, "below_conduction_band_in_HSE06_eV": 0.43}, {"transition": "(-3/-4)", "above_valence_band_eV": {"HSE06": 5.57, "PBE0": 5.97, "r2SCAN": 4.83, "r2SCAN_in_the_large_cell": 4.85}, "below_conduction_band_in_HSE06_eV": 0.11}], "parts_alone": {"Si_Hf": {"stable_charges_in_HSE06": [1, 0, -1, -2], "charge_transition_levels": [{"transition": "(+1/0)", "above_valence_band_eV": {"HSE06": 0.7, "PBE0": 1.07, "r2SCAN": 0.11, "r2SCAN_in_the_large_cell": 0.09}, "below_conduction_band_in_HSE06_eV": 4.99}, {"transition": "(0/-1)", "above_valence_band_eV": {"HSE06": 4.7, "PBE0": 5.1, "r2SCAN": 3.89, "r2SCAN_in_the_large_cell": 3.93}, "below_conduction_band_in_HSE06_eV": 0.98}, {"transition": "(-1/-2)", "above_valence_band_eV": {"HSE06": 4.99, "PBE0": 5.39, "r2SCAN": 4.33, "r2SCAN_in_the_large_cell": 4.33}, "below_conduction_band_in_HSE06_eV": 0.69}]}, "Ti_Hf": {"stable_charges_in_HSE06": [1, 0, -1, -2], "charge_transition_levels": [{"transition": "(+1/0)", "above_valence_band_eV": {"HSE06": 0.31, "PBE0": 0.69}, "below_conduction_band_in_HSE06_eV": 5.38}, {"transition": "(0/-1)", "above_valence_band_eV": {"HSE06": 3.74, "PBE0": 4.12, "r2SCAN": 3.33, "r2SCAN_in_the_large_cell": 3.33}, "below_conduction_band_in_HSE06_eV": 1.95}, {"transition": "(-1/-2)", "above_valence_band_eV": {"HSE06": 5.31, "PBE0": 5.71, "r2SCAN": 4.45, "r2SCAN_in_the_large_cell": 4.45}, "below_conduction_band_in_HSE06_eV": 0.38}]}}, "states": [{"method": "HSE06", "charge": 2, "stable_for_fermi_levels_eV": [0.0, 0.31], "net_spin_μB": 2, "structure": "One Ti lies on a 7-fold site of Hf, with 6 O at 1.80 to 2.30 Å. One Si lies 0.44 Å from a 7-fold site of Hf, with 6 O at 1.75 to 2.02 Å. Those two atoms are 4.31 Å apart. Its largest moments, in μB, are 0.87 on O, 0.59 on O and 0.34 on O.", "energy_eV": {"HSE06": 28313.012}, "of_which_Kumagai_Oba_correction_eV": -0.359, "nearest_atoms": ["Ti 0.29 -1.48 -1.53", "Si -0.29 1.48 1.53", "O 1.23 0.62 1.41", "O 0.39 2.22 2.99", "O -1.02 0.85 0.04", "O 1.30 -2.81 -2.21", "O -1.24 0.18 2.36", "O -1.66 2.65 1.94", "O 1.76 -0.32 -1.22", "O 0.86 -2.00 0.32", "O 0.68 2.94 0.53", "O -0.52 -0.01 -2.74", "O -1.34 -2.32 -0.58", "O -0.98 -2.48 -3.16", "O -1.61 2.84 -0.71"], "next_state_found": {"method": "HSE06", "higher_by_eV": {"HSE06": 0.23}, "net_spin_μB": 2, "structure": "One Si lies 0.38 Å from a 7-fold site of Hf, with 6 O at 1.76 to 1.94 Å. One Ti lies on a 7-fold site of Hf, with 7 O at 1.89 to 2.22 Å. Those two atoms are 3.72 Å apart. Its largest moments, in μB, are 0.87 on O, 0.78 on O and 0.10 on O."}}, {"method": "HSE06", "charge": 1, "stable_for_fermi_levels_eV": [0.31, 0.81], "net_spin_μB": 1, "structure": "One Ti lies on a 7-fold site of Hf, with 6 O at 1.80 to 2.27 Å. One Si lies 0.36 Å from a 7-fold site of Hf, with 5 O at 1.70 to 1.88 Å. Those two atoms are 4.39 Å apart. Its largest moments, in μB, are 0.48 on O and 0.47 on O.", "energy_eV": {"HSE06": 28313.322}, "of_which_Kumagai_Oba_correction_eV": -0.263, "nearest_atoms": ["Ti 0.17 -1.66 -1.43", "Si -0.17 1.66 1.43", "O 0.60 2.90 0.57", "O 0.34 2.13 3.03", "O 1.14 0.49 1.51", "O -1.05 0.78 0.18", "O 1.17 -2.99 -2.10", "O -1.72 2.52 2.04", "O 1.64 -0.48 -1.12", "O 0.74 -2.17 0.42", "O -1.46 -2.47 -0.47", "O -0.65 -0.17 -2.62", "O -1.10 -2.63 -3.05", "O -1.56 -0.16 2.51", "O -1.74 2.67 -0.59"], "next_state_found": {"method": "HSE06", "higher_by_eV": {"HSE06": 0.22}, "net_spin_μB": 1, "structure": "One Si lies 0.39 Å from a 7-fold site of Hf, with 5 O at 1.69 to 1.87 Å. One Ti lies on a 7-fold site of Hf, with 7 O at 1.87 to 2.51 Å. Those two atoms are 4.12 Å apart. Of the host's other atoms, these have drawn apart: Hf–O from 2.24 to 3.06 Å. Its largest moments, in μB, are 0.49 on O and 0.46 on O."}}, {"method": "HSE06", "charge": 0, "stable_for_fermi_levels_eV": [0.81, 3.67], "net_spin_μB": 0, "structure": "One Ti lies on a 7-fold site of Hf, with 6 O at 1.81 to 2.28 Å. One Si lies 0.50 Å from a 7-fold site of Hf, with 4 O at 1.65 to 1.72 Å. Those two atoms are 4.05 Å apart.", "energy_eV": {"HSE06": 28314.135}, "of_which_Kumagai_Oba_correction_eV": 0, "nearest_atoms": ["Ti 0.05 -1.54 -1.31", "Si -0.05 1.54 1.31", "O 1.22 0.52 1.56", "O 0.55 2.90 0.57", "O -1.10 0.66 0.35", "O 0.08 2.12 2.92", "O 1.06 -2.88 -2.00", "O 1.56 -0.40 -1.03", "O 0.66 -2.08 0.52", "O -1.56 -2.39 -0.36", "O -0.75 -0.05 -2.48", "O -1.22 -2.52 -2.93", "O -1.76 -0.07 2.69", "O -2.28 2.81 2.40", "O -1.85 2.92 -0.52"], "next_state_found": {"method": "HSE06", "higher_by_eV": {"HSE06": 0.04}, "net_spin_μB": 0, "structure": "One Ti lies on a 7-fold site of Hf, with 6 O at 1.82 to 2.30 Å. One Si lies on a 7-fold site of Hf, with 5 O at 1.72 to 1.89 Å. Those two atoms are 4.25 Å apart."}}, {"method": "HSE06", "charge": -1, "stable_for_fermi_levels_eV": [3.67, 4.89], "net_spin_μB": 1, "structure": "One Si lies 0.78 Å from a 7-fold site of Hf, with 4 O at 1.64 to 1.72 Å and 1 Ti at 2.83 Å. One Ti lies on a 7-fold site of Hf, with 7 O at 2.00 to 2.32 Å and 1 Si at 2.83 Å. Those two atoms are 2.83 Å apart. Its largest moments, in μB, are 0.89 on Ti.", "energy_eV": {"HSE06": 28317.808}, "of_which_Kumagai_Oba_correction_eV": 0.416, "nearest_atoms": ["Si 1.00 -0.42 0.91", "Ti -1.00 0.42 -0.91", "O 0.39 -1.49 2.00", "O 0.02 0.90 1.02", "O 0.50 -0.88 -0.59", "O 2.60 -0.96 0.56", "O 0.20 1.89 -1.57", "O -2.40 1.49 0.16", "O -1.61 -1.07 -2.28", "O -2.13 1.47 -2.49", "O -2.07 -1.18 0.38", "O 2.70 1.66 0.06", "O 2.75 -1.22 3.19"], "next_state_found": {"method": "HSE06", "higher_by_eV": {"HSE06": 0.14}, "net_spin_μB": 1, "structure": "One Si lies 0.55 Å from a 7-fold site of Hf, with 4 O at 1.64 to 1.70 Å. One Ti lies on a 7-fold site of Hf, with 7 O at 1.99 to 2.26 Å. Those two atoms are 2.93 Å apart. Its largest moments, in μB, are 0.90 on Ti."}}, {"method": "HSE06", "charge": -2, "stable_for_fermi_levels_eV": [4.89, 5.26], "net_spin_μB": 0, "structure": "One Si lies 0.68 Å from a 7-fold site of Hf, with 3 O at 1.66 to 1.67 Å and 1 Ti at 2.83 Å. One Ti lies on a 7-fold site of Hf, with 7 O at 2.01 to 2.28 Å and 1 Si at 2.83 Å. Those two atoms are 2.83 Å apart. Its largest moments, in μB, are 0.89 on Ti and -0.60 on Si. With opposed moments it may be a broken-symmetry stand-in, in which case the true spin state and the gaps to other spins may differ.", "energy_eV": {"HSE06": 28322.694}, "of_which_Kumagai_Oba_correction_eV": 0.993, "nearest_atoms": ["Si -0.96 0.32 -0.99", "Ti 0.96 -0.32 0.99", "O 0.25 -0.81 -0.93", "O -0.38 1.59 -1.91", "O -0.75 0.87 0.58", "O -0.26 -1.77 1.67", "O 1.54 1.16 2.38", "O 2.47 -1.41 -0.03", "O 2.05 -1.35 2.60", "O 2.01 1.29 -0.25", "O -3.27 1.38 -0.10", "O -2.76 -1.51 0.04", "O -2.30 -1.42 -2.76", "O -2.81 1.31 -3.00"], "next_state_found": {"method": "HSE06", "higher_by_eV": {"HSE06": 0.01}, "net_spin_μB": 2, "structure": "One Si lies 0.68 Å from a 7-fold site of Hf, with 3 O at 1.66 to 1.67 Å and 1 Ti at 2.84 Å. One Ti lies on a 7-fold site of Hf, with 7 O at 2.01 to 2.28 Å and 1 Si at 2.84 Å. Those two atoms are 2.84 Å apart. Its largest moments, in μB, are 0.90 on Ti and 0.60 on Si."}}, {"method": "HSE06", "charge": -3, "stable_for_fermi_levels_eV": [5.26, 5.57], "net_spin_μB": 1, "structure": "One Si lies 0.54 Å from a 7-fold site of Hf, with 3 O at 1.77 to 1.78 Å. One Ti lies on a 7-fold site of Hf, with 7 O at 2.00 to 2.28 Å. Those two atoms are 2.88 Å apart. Its largest moments, in μB, are 0.90 on Ti.", "energy_eV": {"HSE06": 28327.954}, "of_which_Kumagai_Oba_correction_eV": 1.777, "nearest_atoms": ["Si -1.00 0.28 -1.00", "Ti 1.00 -0.28 1.00", "O 0.44 -0.74 -0.86", "O -0.27 1.65 -1.86", "O -0.69 0.89 0.64", "O -0.22 -1.75 1.73", "O 1.62 1.18 2.44", "O 2.61 -1.41 0.03", "O 2.12 -1.33 2.66", "O 2.10 1.32 -0.18", "O -3.29 1.43 0.01", "O -2.78 -1.56 0.14", "O -2.30 -1.48 -2.78", "O -2.78 1.35 -2.99"], "next_state_found": {"method": "HSE06", "higher_by_eV": {"HSE06": 0.03}, "net_spin_μB": 1, "structure": "One Si lies 0.69 Å from a 7-fold site of Hf, with 3 O at 1.65 to 1.68 Å. One Ti lies on a 7-fold site of Hf, with 7 O at 2.14 to 2.29 Å. Those two atoms are 2.86 Å apart. Its largest moments, in μB, are 1.61 on Ti and -0.60 on Si. With opposed moments it may be a broken-symmetry stand-in, in which case the true spin state and the gaps to other spins may differ."}}, {"method": "HSE06", "charge": -4, "stable_for_fermi_levels_eV": [5.57, 5.69], "net_spin_μB": 2, "structure": "One Si lies 0.56 Å from a 7-fold site of Hf, with 3 O at 1.75 to 1.79 Å. One Ti lies on a 7-fold site of Hf, with 7 O at 2.13 to 2.29 Å. Those two atoms are 2.93 Å apart. Its largest moments, in μB, are 1.60 on Ti.", "energy_eV": {"HSE06": 28333.528}, "of_which_Kumagai_Oba_correction_eV": 2.731, "nearest_atoms": ["Si -1.03 0.27 -1.01", "Ti 1.03 -0.27 1.01", "O 0.37 -0.77 -0.95", "O -0.75 0.93 0.60", "O -0.31 1.65 -1.89", "O -0.29 -1.82 1.73", "O 1.60 1.25 2.49", "O 2.65 -1.44 -0.04", "O 2.09 1.35 -0.20", "O 2.12 -1.37 2.69", "O -3.37 1.44 0.01", "O -2.34 -1.48 -2.79", "O -2.84 -1.58 0.14", "O -2.83 1.35 -3.00"]}, {"method": "HSE06", "charge": -6, "stable_for_fermi_levels_eV": null, "net_spin_μB": 0, "structure": "One Si lies 0.65 Å from a 7-fold site of Hf, with 3 O at 1.73 to 1.79 Å. One Ti lies 0.37 Å from a 7-fold site of Hf, with 7 O at 2.09 to 2.35 Å. Those two atoms are 3.10 Å apart.", "energy_eV": {"HSE06": 28347.293}, "of_which_Kumagai_Oba_correction_eV": 4.981}], "search": {"charges_tried": [-6, -5, -4, -3, -2, -1, 0, 1, 2, 3], "r2SCAN_relaxations_in_the_small_cell": 616, "r2SCAN_relaxations_in_the_main_cell": 70, "HSE06_relaxations": 43}, "host_crystal": {"lattice": "relaxed in r²SCAN", "primitive_cell_Å": ["5.1140 0.0000 -0.0063", "0.0000 5.1815 0.0000", "-0.8642 0.0000 5.2243"], "atoms_Å": ["Hf 0.8923 0.2168 1.5230", "Hf 3.3574 4.9648 3.6950", "Hf 3.7896 2.8075 1.0828", "Hf 0.4602 2.3740 4.1351", "O -0.1845 3.8465 2.7241", "O 4.4343 1.3350 2.4938", "O 4.0022 1.2557 5.1060", "O 0.2476 3.9258 0.1120", "O 1.6318 0.8613 3.4243", "O 2.6180 4.3202 1.7937", "O 2.1859 3.4521 4.4058", "O 2.0639 1.7294 0.8121"], "static_permittivity_in_r2SCAN_xx_yy_zz": [19.8, 18.3, 15.0], "supercells": {"small": {"atoms": 96, "nearest_image_Å": 10.6}, "main": {"atoms": 144, "nearest_image_Å": 12.4, "matrix": [[-1, 2, -1], [1, 2, 1], [2, -1, -1]], "k_point": [0.23, -0.23, -0.208]}, "large": {"atoms": 288, "nearest_image_Å": 15.9}}}, "notes_on_the_results": {"notes_with_values_in_HSE06_unless_they_name_another_method": ["Si_Hf–Ti_Hf(-2) has another spin within 0.1 eV, so its spin is undecided.", "Si_Hf–Ti_Hf(-3) has another spin within 0.1 eV, so its spin is undecided.", "Si_Hf–Ti_Hf(-3) has more electrons than such parts usually hold, near the conduction band, so some may be the host's own.", "Si_Hf–Ti_Hf(-4) has a charge correction of 2.7 eV, so its energy is less sure.", "Si_Hf–Ti_Hf(+2) has a state in which atoms of the host have joined or left their sites to take the further holes, which isn't counted. It would lie under the less positive charges for a Fermi level below 1.28 eV. The state that is given lies 1.45 eV above it.", "Si_Hf–Ti_Hf(+3) has a state in which atoms of the host have joined or left their sites to take the further holes, which isn't counted. It would lie under the less positive charges for a Fermi level below 0.88 eV.", "Si_Hf(-2) has more electrons than such parts usually hold, near the conduction band, so some may be the host's own.", "In HSE06 the host traps a hole by itself, 0.10 eV from the band's edge, so a further one that a defect holds no more than 0.05 eV deeper isn't counted."]}, "run_times": ["search of many r²SCAN relaxations, four at a time, in the small cell, 12 runs (96 atoms): 1,613 to 4,809 s each on 16 vCPUs (AMD EPYC, Intel Xeon).", "r²SCAN relaxation, in the main cell, 72 runs: 77 to 725 s each on 8 vCPUs (AMD EPYC, Intel Xeon).", "HSE06 band edges, in the primitive cell (12 atoms): 17 s on 32 vCPUs (AMD EPYC).", "r²SCAN band edges, in the primitive cell, 2 runs (12 atoms): 8 to 42 s each on 32 vCPUs (AMD EPYC).", "HSE06 relaxation, in the main cell, 44 runs: 7 to 46 s each on one H100.", "r²SCAN relaxation, in the large cell: 94 s on 32 vCPUs (AMD EPYC).", "r²SCAN relaxation, in the large cell, 8 runs: 7 to 15 s each on one H100.", "PBE0 relaxation, in the main cell, 9 runs: 7 to 18 s each on one H100.", "PBE0 band edges, in the primitive cell (12 atoms): 15 s on 32 vCPUs (AMD EPYC)."]}